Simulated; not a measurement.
{"formula": "SnCl4", "space_group": "P2_1/c", "property": "band gap", "method": {"name": "HSE06, without phonons or spin–orbit coupling, but for the values that name the coupling", "program": "dft", "known_error": "In our tests on crystals of molecules or rare-gas atoms, HSE06's gap was 2 to 4.6 eV narrower than our G₀W₀'s and 3.8 narrower than one measured band gap, though 0.3 above one edge of absorption."}, "notes": ["The change that spin–orbit coupling makes to the gap is from HSE06 made self-consistent with it."], "values": {"band_gap_eV": 4.67, "gap_type": "direct", "valence_top_at": "Γ", "conduction_bottom_at": "Γ", "least_direct_gap_eV": 4.67, "band_gap_with_spin_orbit_eV": 4.65, "least_direct_gap_with_spin_orbit_eV": 4.65}, "structure": {"cell": {"a": 9.62, "b": 6.519, "c": 9.727, "beta": 102.24}, "sites": [["Sn", "4e", 0.2479, 0.0807, 0.3733], ["Cl", "4e", 0.058, 0.077, 0.1842], ["Cl", "4e", 0.1878, 0.5871, 0.0601], ["Cl", "4e", 0.3128, 0.0873, 0.9346], ["Cl", "4e", 0.436, 0.5861, 0.8104]], "relaxed_in": "r²SCAN+rVV10", "starting_structure": "a calculated one from the Materials Project"}, "ground_state": {"method": "r²SCAN+rVV10", "program": "dft", "energy_above_hull_meV_per_atom": 0, "band_gap_eV": 3.75, "band_gap_with_spin_orbit_eV": 3.73, "magnetic_order": "none"}, "run_times": {"this_property": ["HSE06 single point with band energies (20 atoms, 12 k-points, bands at 6 k-points): 28 s on 16 vCPUs (AMD EPYC).", "HSE06 single point (20 atoms, 8 k-points): 11 s on 16 vCPUs (AMD EPYC).", "HSE06+SOC single point (20 atoms, 8 k-points): 98 s on 16 vCPUs (AMD EPYC).", "Together these used 37 vCPU-minutes."]}}